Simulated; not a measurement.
{"formula": "BiO(NO3)", "space_group": "Aem2", "property": "lattice thermal conductivity", "of": {"temperature_K": 300}, "method": {"name": "harmonic phonons by finite displacements in r²SCAN+rVV10", "program": "Our DFT code for the forces and phonopy 4.13 for the interpolation, with our own scripts for the force constants and sums", "known_error": "In our tests of r²SCAN, 11 of 136 crystals with a measured structure had an imaginary mode, and in 7 crystals whose lowest mode was at 20i to 73i cm⁻¹, VASP's lay within 9 cm⁻¹ of it."}, "notes": ["Wavevectors q are in the reciprocal axes of the conventional cell.", "The vibrations are calculated without spin–orbit coupling, which can shift them with such heavy atoms.", "The remaining notes are on the crystal's structure and ground state.", "Without spin–orbit coupling, a wide gap in r²SCAN+rVV10 of an oxide of Bi is typically within about 10% of the measured edge of absorption.", "With spin–orbit coupling a gap in r²SCAN+rVV10 is usually too narrow, so it needn't be nearer the real one than the gap without."], "caution": "The crystal's structure or ground state is in some doubt; see the notes after the results.", "values": {"conductivity_W_per_m_K": null}, "structure": {"cell": {"a": 9.434, "b": 5.762, "c": 5.763}, "sites": [["Bi", "4c", 0.1285, 0.25, 0], ["N", "4c", 0.3586, 0.25, 0.3599], ["O", "4a", 0, 0, 0.2079], ["O", "4c", 0.4629, 0.25, 0.4771], ["O", "8d", 0.2975, 0.0626, 0.2906]], "relaxed_in": "r²SCAN+rVV10", "starting_structure": "a calculated one, made by putting other elements into a structure from the Materials Project or the Crystallography Open Database and relaxing it with the learned potential PET-OMat"}, "ground_state": {"method": "r²SCAN+rVV10", "program": "our DFT code", "energy_above_hull_meV_per_atom": 43, "magnetic_order": "none"}, "notes_on_the_results": {"notes": ["No conductivity was calculated, since the Boltzmann equation needs every phonon to be real.", "There are imaginary modes at 2 of the 6 wavevectors that were calculated. The lowest calculated mode is 51i cm⁻¹ at the zone-boundary point q = (0, 0, 1). It has 70% of its kinetic energy on O and 23% on Bi. O moves furthest. So the crystal would distort at 0 K, unless zero-point motion prevents it. Heat can make such a structure stable, which harmonic phonons can't show. The interpolation between the waves goes down to 65i cm⁻¹, which may be its own error.", "The remaining notes are on the crystal's structure and ground state.", "The crystal lies 43 meV per atom above another structure of this formula, one built by analogy with a form of YNO₄, in space group Pcca."]}, "run_times": {"this_property": ["Our DFT code, r²SCAN+rVV10 single point (12 atoms, 128 k-points): 16 s on 4 vCPUs (AMD EPYC).", "Our DFT code, r²SCAN+rVV10 single point, 91 runs: from 7 s (12 atoms, 128 k-points) to 17 s (24 atoms, 64 k-points) on 16 vCPUs (AMD EPYC), summing to 18 min.", "Our DFT code, r²SCAN DFPT permittivity and Born charges with their ground state (12 atoms, 64 k-points, further k-points of its own for the field's response): 14 s on 16 vCPUs (AMD EPYC).", "phonopy, phonon spectrum and thermal properties from given force constants (12 atoms): 3 s on 4 vCPUs (AMD EPYC).", "phonopy, phonon density of states from given force constants (12 atoms): 3 s on 4 vCPUs (AMD EPYC).", "Together these used 4.9 vCPU-hours."]}}